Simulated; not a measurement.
{"formula": "Co13Ni2", "space_group": "P-1", "property": "Bader charges", "method": {"name": "r²SCAN, with Bader's analysis of the density", "program": "our DFT code", "known_error": "In our tests on over 100 crystals, our DFT code's and VASP's mean charges of an element differed by 0.01 e in the median, and by about 0.3 e at most, in perchlorates, where our DFT code's match a calculation with all the electrons."}, "notes": ["A Bader charge is not an oxidation state: in a salt it's usually smaller, and in an alloy it also counts how the atoms share the space.", "Our own script averages the atoms' charges, and gives any maximum of the density on a bond between two like atoms of a non-metal or metalloid to those atoms.", "Electrons between the atoms, as in an electride, count as an atom's unless the density has a maximum there.", "The remaining notes are on the crystal's structure and ground state.", "r²SCAN puts the magnetic metals Cr, Fe and Co too low in energy beside many of their compounds, so one that has been made can seem unstable, most of all where that element is among its competing phases.", "r²SCAN can give a metal moments that are too large, or that the real one lacks, and can choose the wrong order."], "caution": "The crystal's structure or ground state is in some doubt; see the notes after the results.", "structure": {"cell": {"a": 4.642, "b": 6.092, "c": 6.256, "alpha": 72.1, "beta": 82.29, "gamma": 78.19}, "sites": [["Co", "1a", 0, 0, 0], ["Co", "2i", 0.1431, 0.4017, 0.6635], ["Co", "2i", 0.0674, 0.2045, 0.331], ["Co", "2i", 0.1985, 0.6027, 1.0032], ["Co", "2i", 0.3247, -0.0006, 0.6638], ["Co", "2i", 0.466, 0.398, 0.3293], ["Co", "2i", 0.3974, 0.1971, 1.0049], ["Ni", "2i", 0.2682, 0.8, 0.3334]], "relaxed_in": "r²SCAN", "starting_structure": "a calculated one from the Alexandria database"}, "values": {"mean_charges_e": {"Co": 0.03, "Ni": -0.2}, "mean_basin_volumes_Å3": {"Co": 10.9, "Ni": 11.2}}, "ground_state": {"method": "r²SCAN", "program": "our DFT code", "energy_above_hull_meV_per_atom": 22, "magnetic_order": "ferromagnetic"}, "notes_on_the_results": {"notes": ["The remaining notes are on the crystal's structure and ground state.", "The crystal's relaxation moved far from the starting structure."]}, "run_times": {"this_property": ["Our DFT code, r²SCAN single point with Bader charges (15 atoms, 576 k-points, spin-polarised): 3.9 min on 16 vCPUs (AMD EPYC)."]}}